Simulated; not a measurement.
{"formula": "W0.25V0.75", "space_group": "Im-3m", "property": "random alloy", "of": {"alloy": "W1-xVx", "x": 0.75}, "method": {"name": "r²SCAN on a special quasirandom cell of 60 atoms, at 0 K and without the entropy of mixing", "program": "The DFT code, and icet 4.0 for the arrangement", "known_error": "In our tests on six alloys of two metals, the mixing energy missed the measured or fitted one by 17 meV per atom on average, and by 48 in Cu–Au."}, "notes": ["Neither end member was found to have moments, and the cell was calculated without spin.", "The distances are means over each shared site's 8 nearest atoms.", "The formation energy is relative to bcc V and bcc W."], "values": {"mixing_energy_meV_per_atom": -38.3, "interaction_parameter_eV_per_shared_site": -0.204, "formation_energy_eV_per_atom": -0.038, "density_g_per_cm3": 10.04, "volume_Å3_per_atom": 13.92, "volume_above_vegards_law_percent": 0.2, "mean_nearest_neighbour_distances_Å": {"W–W": 2.67, "W–V": 2.63, "V–V": 2.61}}, "structure": {"cell": {"a": 3.031}, "sites": [[{"W": 0.25, "V": 0.75}, "2a", 0, 0, 0]], "relaxed_in": "r²SCAN", "starting_structure": "one between the relaxed W and V, both begun in the structure of W, which is a measured one from the Crystallography Open Database"}, "ground_state": {"method": "r²SCAN", "program": "dft", "energy_above_hull_meV_per_atom": 9}, "notes_on_the_results": {"notes": ["Among measured and predicted phases the hull is of V9W (P2_1/m) and VW (Imma), and lies 47 meV per atom below the end members in this structure, from which the mixing energy is taken.", "The mixing energy takes the end members on their usual meshes, and would be −39.1 meV per atom with them on the cell's own k-points. In our tests on small cells of metals, the k-points left errors of up to 4 meV per atom in the mixing energy.", "The structure is the supercell's average, in W's symmetry, and the atoms lie up to 0.08 Å from its sites. A learned potential took the relaxation's first steps, and DFT finished it.", "Another structure of this formula, one built by analogy with a form of V₃Mo, in space group Fm-3m, lies 8 meV per atom below the crystal. That structure has a formation energy of −0.047 eV per atom and 14.0 Å³ per atom, and is listed with 4 atoms in its primitive cell. On its own mesh of k-points, that structure's gap is zero in r²SCAN (a full calculation may find another magnetic order, and a gap that differs by about 1 eV)."]}, "run_times": {"this_property": ["r²SCAN single point, 10 runs: from 1 s (1 atom, 9×9×9 k-mesh, spin-polarised) to 29 s (1 atom, 7,500 k-points) on 4 vCPUs, summing to 74 s.", "r²SCAN single point (60 atoms, 5×5×5 k-mesh): 25 min on 16 vCPUs (AMD EPYC).", "r²SCAN relaxation, 7 runs (1 atom): from 4 s (18×18×18 k-mesh, 4 steps) to 23 s (26×26×26 k-mesh, spin-polarised, 4 steps) on 4 vCPUs, summing to 89 s.", "r²SCAN relaxation (60 atoms, 60 k-points, 5 steps): 40 min on 16 vCPUs (AMD EPYC).", "r²SCAN single point with band energies, 2 runs (1 atom): 2 s (14×14×14 k-mesh, bands at 413 k-points) and 2 s (15×15×15 k-mesh, bands at 467 k-points) on 4 vCPUs (AMD EPYC).", "r²SCAN single point with density of states (1 atom, 21×21×21 k-mesh): 2 s on 4 vCPUs (Intel Xeon 6975P-C).", "r²SCAN+SOC single point with density of states (1 atom, 21×21×21 k-mesh): 7 s on 4 vCPUs (AMD EPYC 9R45).", "The learned potential PET-OMat, first guess at the structure, which DFT may not use (1 atom): 9 s on 4 vCPUs (AMD EPYC).", "The learned potential PET-MAD, relaxations of the shaken end members, with the choice of their supercell (60 atoms): 36 s on 4 vCPUs (AMD EPYC).", "icet and the learned potential PET-MAD, search for a special quasirandom structure, and its relaxation to start DFT from (60 atoms): 38 s on 4 vCPUs (AMD EPYC).", "Together these used 18 vCPU-hours.", "Of these, the runs added for a random alloy's supercell used 18 vCPU-hours.", "Its runs, timed or not, include those on its pure end members."]}}